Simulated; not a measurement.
{"formula": "Ag2Cr2AsS6", "space_group": "C2/m", "property": "lattice thermal conductivity", "of": {"temperature_K": 300}, "method": {"name": "harmonic phonons by finite displacements in r²SCAN", "program": "Our DFT code for the forces and phonopy 4.13 for the interpolation, with our own scripts for the force constants and sums", "known_error": "In our tests of r²SCAN, 11 of 136 crystals with a measured structure had an imaginary mode, and in 7 crystals whose lowest mode was at 20i to 73i cm⁻¹, VASP's lay within 9 cm⁻¹ of it."}, "notes": ["Wavevectors q are in the reciprocal axes of the conventional cell.", "The remaining notes are on the crystal's structure and ground state.", "r²SCAN can choose the wrong magnetic order, or give one to a crystal that really has none."], "caution": "The crystal's structure or ground state is in some doubt; see the notes after the results.", "values": {"conductivity_W_per_m_K": null}, "structure": {"cell": {"a": 6.128, "b": 10.544, "c": 6.986, "beta": 92.98}, "sites": [["Ag", "4g", 0, 0.1484, 0], ["Cr", "4h", 0, 0.3384, 0.5], ["As", "2c", 0, 0, 0.5], ["S", "4i", 0.3484, 0, 0.6888], ["S", "8j", 0.1605, 0.1715, 0.3155]], "relaxed_in": "r²SCAN", "starting_structure": "a calculated one from the Alexandria database"}, "ground_state": {"method": "r²SCAN", "program": "our DFT code", "energy_above_hull_meV_per_atom": 38, "magnetic_order": "antiferromagnetic"}, "notes_on_the_results": {"notes": ["No conductivity was calculated, since the Boltzmann equation needs every phonon to be real.", "There are imaginary modes at 2 of the 6 wavevectors that were calculated. The lowest calculated mode is 13i cm⁻¹ at q = (0, 0, 1/2). It has 53% of its kinetic energy on Ag, 23% on S, 12% on As and 12% on Cr. Ag moves furthest. So the crystal would probably distort at 0 K, unless zero-point motion prevents it. Heat can make such a structure stable, which harmonic phonons can't show.", "The remaining notes are on the crystal's structure and ground state.", "Without a U, the gap in r²SCAN of a compound with moments on an open d shell can be several times too narrow."]}, "run_times": {"this_property": ["Our DFT code, r²SCAN single point, 90 runs (spin-polarised): from 37 s (22 atoms, 128 k-points) to 4.3 min (44 atoms, 64 k-points) on 16 vCPUs (AMD EPYC), summing to 3.6 h.", "Our DFT code, PBEsol+U single point, 12 runs (22 atoms, spin-polarised): from 13 s (12 k-points, light settings) to 42 s (24 k-points) on 4 vCPUs (AMD EPYC), summing to 4.8 min.", "Our DFT code, PBEsol+U single point (22 atoms, 256 k-points, spin-polarised): 40 s on 16 vCPUs (AMD EPYC).", "Our DFT code, PBEsol+U search for the lowest filling of the orbitals, 2 runs (22 atoms, 9 k-points, spin-polarised, light settings): 8 to 12 s each on 4 vCPUs (AMD EPYC).", "Our DFT code, PBEsol+U relaxation, 2 runs (22 atoms, spin-polarised): 31 s (108 k-points, 2 steps) and 42 s (50 k-points, 11 steps) on 16 vCPUs (AMD EPYC).", "Our DFT code, PBEsol+U single point with band energies, 3 runs (22 atoms, 256 k-points, spin-polarised): from 36 s (bands at 17 k-points) to 88 s (bands at 206 k-points) on 16 vCPUs (AMD EPYC), summing to 2.9 min.", "phonopy, phonon spectrum and thermal properties from given force constants (11 atoms): 2 s on 4 vCPUs (AMD EPYC).", "phonopy, phonon density of states from given force constants (11 atoms): 2 s on 4 vCPUs (AMD EPYC).", "Together these used 59 vCPU-hours."]}}